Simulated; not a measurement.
{"formula": "MgAgAu4", "space_group": "C2/m", "property": "surface energy and work function", "of": {"face": "(0 0 1)", "terminations": ["MgAu2, with AgAu2 at 2.37 Å beneath it as cut", "AgAu2, with MgAu2 at 2.37 Å beneath it as cut"]}, "method": {"name": "r²SCAN on a slab", "program": "dft", "known_error": "In our r²SCAN tests, work functions were 0.2 eV too low on average and up to 0.7 (37 faces of 16 crystals), and five elements' mean surface energies within 21% of measurement; compounds' are untested."}, "notes": ["The surface stress is rough: in our test on one face of a metal, it went from 0.8 to 1.9 N/m with the mesh and the thickness.", "The cut breaks 18.2 Au–Au (2.91 to 2.92 Å), 9.1 Ag–Au (2.90 Å), 9.1 Mg–Au (2.89 Å) and 4.5 Mg–Ag (2.91 Å) bonds per nm², for the two new faces together.", "The slab's two sides differ, so its energy and stress are their means, and any pair of numbers is in the order of the terminations.", "The slab is bare and stoichiometric. A learned potential (PET-OMat) chose its cut and starting positions, from which r²SCAN relaxed it, with its middle held. A reconstruction may have been missed, and no other thickness was tried.", "The values leave out spin–orbit coupling."], "values": {"mean_surface_energy_J_per_m2": 0.87, "work_function_eV": [4.53, 4.79], "mean_tensile_surface_stress_averaged_over_directions_N_per_m": 2.1, "outer_atoms_move_out_from_slab_middle_A": [{"Au": 0.0, "Mg": 0.06}, {"Au": -0.05, "Ag": 0.07}]}, "structure": {"cell": {"a": 5.008, "b": 8.787, "c": 5.016, "beta": 108.99}, "sites": [["Mg", "2a", 0, 0, 0], ["Ag", "2d", 0, 0.5, 0.5], ["Au", "4g", 0, 0.3342, 0], ["Au", "4h", 0, 0.1631, 0.5]], "relaxed_in": "r²SCAN", "starting_structure": "a calculated one from the Alexandria database", "slab": {"atoms": 18, "thickness_A": 14.2, "surface_cell": {"a": 5.01, "b": 5.06, "gamma": 119.7}}}, "ground_state": {"method": "r²SCAN", "program": "dft", "energy_above_hull_meV_per_atom": 35, "magnetic_order": "none"}, "run_times": {"this_property": ["The learned potential PET-OMat, first guess at the structure, which DFT may not use (6 atoms): 12 s on 4 vCPUs (AMD EPYC).", "The learned potential PET-OMat, screening and relaxations of candidate slabs, 4 runs (at most 112 atoms): from 35 s (1 face) to 2.5 min (14 faces) on 16 vCPUs (AMD EPYC), summing to 4.5 min.", "r²SCAN relaxation in a fixed cell, 5 runs (cell with vacuum): from 21 s (18 atoms, 64 k-points, 3 steps) to 4.7 min (48 atoms, 30 k-points, 4 steps) on 16 vCPUs, summing to 8.1 min.", "r²SCAN single point, 10 runs: from 9 s (6 atoms, 1,694 k-points) to 3.1 min (48 atoms, 72 k-points, cell with vacuum) on 16 vCPUs, summing to 10 min.", "Together these used 6.1 vCPU-hours.", "These runs were for 5 cuts of its faces together."]}}